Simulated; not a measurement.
{"subject": "Segregation of Mo to the coincidence interface of Ru(0001) with Al-terminated α-Al2O3(0001)", "series": ["Guests at the coincidence interface of Ru(0001) with Al-terminated α-Al2O3(0001), in which the guest changes", "Mo at the interfaces of Ru (hcp), in which the other material or the faces that meet changes"], "method": "Plane-wave PAW r²SCAN, at a cutoff of 540 eV, with no spin–orbit coupling, zero-point energy or entropy. The periodic cell has 164 sites and one guest for every 0.76 nm² of the interface, 9.4 Å from its images. Its size is fixed, and its second interface, whose atoms are held, is 14.9 Å away across the Ru. The learned potential PET-MAD proposed forms at the interface from 19 starts. r²SCAN relaxed 4 of those forms, mostly the likeliest to be lowest. The perfect crystal, in a cell of 96 sites, was searched likewise. The starts had the guest both on sites and in holes, and an atom that it replaces goes to the perfect crystal. A guest beside a vacancy wasn't tried, and a large one may lie lower there. Nor was it tried on the sites of the Al2O3 or inside that, where it may lie lower. Relaxations ran to 0.015 eV/Å, looser than the program's default, on 6 k-points with a Gaussian smearing of 0.25 eV. Each energy is a single point on 31 k-points, at a smearing of 0.15 eV, with a search for lower electronic states, extrapolated to no smearing. In those the program solves a few k-points and interpolates to the rest, which isn't its default, and the search's trials take a coarser mesh. The other cells' meshes are about as dense. The other methods are such single points on r²SCAN's lowest structures, scaled to their own volume of Ru: PBEsol (510 eV, lengths × 0.9954) and RPBE (510 eV, lengths × 1.0116). Neighbours are an element's atoms up to 1.25 times as far as its nearest. A Bader charge is left out where the program warned that the basins are ill-defined. A segregation energy is a form's energy less that of the guest's lowest form in the perfect crystal, so a negative one means that the interface binds it. Whether the guest would dissolve or precipitate isn't tested.", "known_errors": "In our tests on 6 cases at interfaces, twice the area moved the lowest segregation energy by 0.04 eV on average (8% of the mean size, and at most 0.11 eV), and the change in the work of separation by 0.07 eV on average (8% of the mean size, and at most 0.18 eV). Harder searches on other potentials found a form over 0.05 eV lower, in the bulk or at the interface, in none of 20 random cases, and on the faces in 4 of 20. None of those tests had a compound wire or SiO2. ", "lab_check": "Too few measurements could be compared to pass or fail our segregation energies at interfaces. Against the only one, a loosely measured enthalpy at Al's interface with Al₂O₃, r²SCAN bound the guest too weakly, by 57% of the measured size.", "clean_interface": {"method": "r²SCAN", "surface_cells_of_wire_and_partner": [3, 1], "angle_between_their_shortest_lattice_vectors_deg": 30.0, "wire_strain_percent": 0, "partner_principal_strains_percent": [-1.6, -1.6], "wire_thickness_A": 14.9, "partner_thickness_A": 9.7, "wire_atoms_in_a_full_layer": 12, "wire_atoms_added_at_the_interface": 0, "wires_outer_layers": [{"atoms": 12, "spacing_from_the_partners_first_layer_A": 1.98}], "pairs_across_the_interface": {"Ru-Al": {"shortest_A": 2.57, "within_3.2_A": {"pairs_per_nm2": 15.8, "mean_A": 2.57}}, "Ru-O": {"shortest_A": 2.3, "within_2.54_A": {"pairs_per_nm2": 15.8, "mean_A": 2.3}}}, "work_of_separation_J_m2": 1.55, "work_of_parting_one_layer_within_the_wire_J_m2": 6.49, "found_by": "learned potentials' searches over translations and the number of the wire's atoms, with the lowest forms relaxed in r²SCAN. The orientation and termination were chosen, and the interface was kept sharp.", "works_between_the_materials": "They're of this form in a slab with the oxide's far face bare, since a second interface raises them."}, "in_the_perfect_crystal": [{"form": "in place of Ru", "r²SCAN": {"site_without_the_guest": {"neighbours": "12 Ru at a mean 2.67 Å", "Voronoi_volume_A3": 13.5}, "guest_to_neighbours_A": {"Ru": [2.65, 2.65, 2.65, 2.65, 2.65, 2.65, 2.72, 2.72, 2.72, 2.72, 2.72, 2.72]}, "guest_Voronoi_volume_A3": 13.7, "largest_move_of_the_host_A": 0.02, "guest_Bader_charge_e": 0.85}}], "at_the_interface": [{"form": "in place of Ru, 3.0 Å from the plane", "such_places_per_nm2": 5.26, "r²SCAN": {"site_without_the_guest": {"neighbours": "12 Ru at a mean 2.66 Å", "Voronoi_volume_A3": 13.4}, "guest_to_neighbours_A": {"Ru": [2.61, 2.61, 2.61, 2.68, 2.68, 2.68, 2.72, 2.72, 2.72, 2.72, 2.72, 2.72]}, "guest_Voronoi_volume_A3": 13.6, "largest_move_of_the_host_A": 0.02, "segregation_energy_eV": -0.37}}, {"form": "in place of Ru, 3.0 Å from the plane", "such_places_per_nm2": 5.26, "r²SCAN": {"site_without_the_guest": {"neighbours": "12 Ru at a mean 2.65 Å", "Voronoi_volume_A3": 13.2}, "guest_to_neighbours_A": {"Ru": [2.56, 2.56, 2.56, 2.66, 2.66, 2.66, 2.72, 2.72, 2.72, 2.72, 2.72, 2.72]}, "guest_Voronoi_volume_A3": 13.3, "largest_move_of_the_host_A": 0.03, "segregation_energy_eV": -0.32}}, {"form": "in place of Ru, 3.0 Å from the plane", "such_places_per_nm2": 5.26, "r²SCAN": {"site_without_the_guest": {"neighbours": "12 Ru at a mean 2.65 Å", "Voronoi_volume_A3": 13.2}, "guest_to_neighbours_A": {"Ru": [2.56, 2.56, 2.57, 2.66, 2.66, 2.66, 2.72, 2.72, 2.72, 2.72, 2.72, 2.72]}, "guest_Voronoi_volume_A3": 13.4, "largest_move_of_the_host_A": 0.03, "segregation_energy_eV": -0.3}}, {"form": "in place of Ru, 1.0 Å from the plane", "such_places_per_nm2": 15.79, "r²SCAN": {"site_without_the_guest": {"neighbours": "1 O at a mean 2.30 Å, 9 Ru at a mean 2.66 Å and 1 Al at a mean 2.57 Å", "Voronoi_volume_A3": 13.2}, "guest_to_neighbours_A": {"O": [2.27], "Ru": [2.55, 2.55, 2.59, 2.65, 2.66, 2.67, 2.67, 2.81, 2.81], "Al": [2.68]}, "guest_Voronoi_volume_A3": 13.3, "largest_move_of_the_host_A": 0.09, "segregation_energy_eV": -0.09}}], "lowest_form": {"segregation_energy_eV": {"r²SCAN": -0.37, "PBEsol": -0.34, "RPBE": -0.33}, "agreement": "The methods agree on the sign. In r²SCAN, PBEsol and RPBE the interface binds the guest. They span 0.04 eV, or 11% of the largest."}, "cohesion": {"method": "The cell is parted between its two materials by 13 Å of vacuum, with a dipole correction, and relaxed. The change in the work of separation is the guest's energy on the faces less that in its lowest form at the interface (Rice and Wang's measure), so a positive one strengthens it and a negative one embrittles it. This is ideal brittle parting, with no plasticity, and it matters only as far as the guest gathers there. r²SCAN relaxed 2 of the potential's forms on the faces. The two materials stay joined at the cell's second interface.", "lab_check": "This sort missed its lab check, of the sign of a guest's effect on adhesion. With the guest in the lowest form that counted on either face, r²SCAN (in some cases r²SCAN+rVV10) had the right sign in 12 of 13 cases where it lowers a measured adhesion, and in 6 of 11 where it raises one (3 of 11 before we found values on oxides' faces unsound, and stopped counting them). With the guest kept on the wire's face those were 9 of 13 and 9 of 11. Most of the measurements are loose, and a bare face can be far more reactive than a real one.", "with_the_guest_on_the_face_of_the_wire": {"form": "in place of Ru, 2.0 Å beneath the outermost plane of the face of Ru", "r²SCAN": {"site_without_the_guest": {"neighbours": "12 Ru at a mean 2.65 Å", "Voronoi_volume_A3": 13.2}, "guest_to_neighbours_A": {"Ru": [2.56, 2.56, 2.56, 2.69, 2.69, 2.69, 2.71, 2.71, 2.71, 2.71, 2.71, 2.71]}, "guest_Voronoi_volume_A3": 13.4, "largest_move_of_the_host_A": 0.03, "guest_Bader_charge_e": 0.92, "change_in_work_function_eV": -0.06, "segregation_energy_eV": -0.34}, "change_in_work_of_separation_eV_per_guest": {"r²SCAN": 0.03, "PBEsol": 0.04, "RPBE": 0.02}, "at_this_coverage": {"r²SCAN": {"J_m2": 0.01, "percent_of_the_clean_work": 0.4}}, "agreement": "In r²SCAN, PBEsol and RPBE the value is within 0.05 eV of zero."}, "with_the_guest_on_the_face_of_the_other_material": "No value is given. In this cell a guest there can trade electrons with the wire, through the second interface, which it couldn't once they were parted. "}, "structure": {"about": "The lowest form at the interface, relaxed in r²SCAN, in Å, from the guest outwards. The interface is normal to z.", "cell": [[8.113, 4.684, 0.0], [-8.113, 4.684, 0.0], [0.0, 0.0, 24.559]], "atoms": "Mo 0.00 0.00 0.00; Ru -1.43 -0.82 2.02; Ru 1.43 -0.83 2.02; Ru 0.00 1.65 2.02; Ru -1.36 -0.78 -2.17; Ru 0.00 1.57 -2.17; Ru 1.36 -0.78 -2.17; Ru -2.72 0.01 -0.04; Ru -1.35 -2.36 -0.04; Ru 1.35 -2.35 -0.04; Ru -1.36 2.35 -0.04; Ru 1.37 2.35 -0.04; Ru 2.72 0.01 -0.04; Ru 0.01 -3.05 2.01; Ru -2.64 1.52 2.01; Ru 2.64 1.53 2.01; Ru -2.70 1.56 -2.18; Ru 0.00 -3.12 -2.18; Ru 2.70 1.56 -2.18; Al 0.00 0.00 3.98; Ru 0.00 0.00 -4.30; Ru -4.06 -0.72 2.01; Ru 4.07 -0.72 2.01; O -1.47 -0.81 4.32; O 0.03 1.68 4.32; O 1.44 -0.87 4.32; Ru -4.05 -0.78 -2.18; Ru -2.71 -3.12 -2.18; Ru 2.71 -3.12 -2.18; Ru -1.35 3.90 -2.18; Ru 1.35 3.90 -2.18; Ru 4.06 -0.78 -2.18; Ru 0.00 -4.68 -0.03; Ru -4.05 2.34 -0.03; Ru 4.06 2.34 -0.03; Ru -2.71 0.00 -4.32; Ru 1.35 -2.34 -4.32; Ru 1.36 2.34 -4.32; Ru -1.35 -2.35 -4.32; Ru -1.35 2.34 -4.32; Ru 2.71 0.00 -4.32; O 0.03 -2.99 4.31; O -2.61 1.47 4.31; O 2.58 1.53 4.31; Ru -5.41 0.00 -0.04; Ru 5.41 0.00 -0.04; O -4.02 -0.65 4.32; O 2.58 -3.16 4.32; O 1.45 3.81 4.32; Al -1.35 -2.34 5.30; Al -1.35 2.34 5.30; Al 2.70 0.00 5.30; O 4.09 -0.65 4.32; Ru 5.46 1.52 2.01; Ru -5.46 1.53 2.01; Al -4.05 -2.34 4.00; Al 4.06 -2.34 4.00; Al -2.70 0.00 5.57; Al 1.35 -2.34 5.57; Al 1.35 2.34 5.57; Ru -4.05 -2.34 -4.32; Ru 0.00 4.68 -4.32; Ru 4.06 -2.34 -4.32; Ru -1.35 -0.78 -6.45; Ru 0.00 1.56 -6.45; Ru 1.35 -0.78 -6.45; O -1.34 0.88 6.47; O -0.09 -1.60 6.47; O 1.43 0.72 6.47; Ru 5.41 0.00 -4.31; Ru -5.41 0.00 -4.32; Ru 6.70 -0.80 2.01; Ru -6.71 -0.81 2.01; O 5.50 1.47 4.32; O -2.63 -1.62 6.47; Ru -2.70 1.56 -6.45; Ru 0.00 -3.12 -6.45; Ru 2.71 1.56 -6.45; O -0.09 3.08 6.47; O 2.72 -1.46 6.47; Al 0.00 0.00 7.42; Al -5.41 0.00 5.30; O -1.34 -3.81 6.47; O -2.63 3.07 6.47; O 3.97 0.74 6.47; Ru -4.06 -0.78 -6.46; Ru 2.71 -3.12 -6.46; Ru 4.06 -0.78 -6.46; O -4.14 0.74 6.47; Al 5.41 0.00 5.56; O 6.64 -0.82 4.32; Al -1.35 -2.34 7.92; Al -1.35 2.34 7.92; Al 2.71 0.00 7.92; O -5.40 -1.47 6.47; Ru 5.41 1.56 -6.46; Ru 0.00 0.00 -8.57; Al -4.05 -2.34 7.43; Al 4.06 -2.34 7.43; O -1.27 -0.71 8.68; O 1.25 -0.74 8.68; O 0.02 1.45 8.68; Ru -2.70 0.00 -8.57; Ru 1.35 -2.34 -8.57; Ru 1.36 2.34 -8.57; Ru -1.35 -2.34 -8.61; Ru -1.35 2.34 -8.61; Ru 2.71 0.00 -8.61; Al -8.11 0.00 4.00; O -2.81 1.60 8.68; O 0.02 -3.23 8.68; O 2.79 1.64 8.68; O -6.68 0.72 6.47; Ru -6.76 -0.78 -6.46; Ru 6.76 -0.78 -6.46; Al -5.41 0.00 7.92; O -4.03 -0.89 8.68; O 2.79 -3.05 8.68; O 1.25 3.94 8.68; O 4.08 -0.89 8.68; Ru -4.05 2.34 -8.58; Ru -4.05 -2.34 -8.58; Ru 0.00 -4.68 -8.58; Al 0.00 0.00 10.01; Al -2.70 0.00 9.75; Al 1.35 -2.34 9.75; Al 1.35 2.34 9.75; Ru 5.41 0.00 -8.57; Ru -5.41 0.00 -8.61; O 5.30 1.60 8.68; Ru -1.35 -0.77 -10.64; Ru 0.01 1.56 -10.64; Ru 1.35 -0.78 -10.64; O -1.39 0.73 10.85; O 0.07 -1.57 10.85; O 1.33 0.84 10.85; Al -8.11 0.00 7.43; Al -4.05 -2.34 10.01; Al -4.05 2.34 10.01; O 6.85 -0.71 8.68; Ru -2.71 1.56 -10.64; Ru 0.01 -3.12 -10.64; Ru 2.71 1.57 -10.64; Al 5.41 0.00 9.75; O -2.73 -1.50 10.85; O 2.67 -1.62 10.85; O 0.07 3.12 10.85; Ru -4.05 -0.78 -10.64; Ru 2.71 -3.11 -10.64; Ru 1.35 3.90 -10.64; Ru 4.07 -0.78 -10.64; O -3.99 0.78 10.85; O 1.33 -3.84 10.85; O 2.67 3.07 10.85; O 4.13 0.78 10.85; Al -1.35 -2.34 11.46; Al -1.35 2.34 11.46; Al 2.71 0.00 11.46; Ru 5.40 1.56 -10.64; O 5.38 -1.50 10.85; Ru 6.76 -0.77 -10.64; Al -5.41 0.00 11.46; O 6.72 0.73 10.85; Al -8.11 0.00 10.01"}, "run_times": ["relaxations with the learned potential PET-MAD, which propose the guest's sites, 3 runs (96 to 164 atoms): 136 to 209 s each on 16 vCPUs (AMD EPYC).", "r²SCAN relaxation, 10 runs (96 to 164 atoms): 108 to 1,001 s each on 8 vCPUs (AMD EPYC).", "r²SCAN single point, with a search for lower electronic states, in the DFT code, 7 runs (96 to 164 atoms): 428 to 2,186 s each on 16 vCPUs (AMD EPYC, Intel Xeon).", "PBEsol stresses of the perfect crystal, for its lattice, in the DFT code (2 atoms): 13 s on 16 vCPUs (AMD EPYC).", "PBEsol single point, with a search for lower electronic states, in the DFT code, 2 runs (96 atoms): 361 to 790 s each on 8 vCPUs (AMD EPYC).", "RPBE stresses of the perfect crystal, for its lattice, in the DFT code (2 atoms): 13 s on 16 vCPUs (AMD EPYC).", "RPBE single point, with a search for lower electronic states, in the DFT code, 2 runs (96 atoms): 391 to 412 s each on 8 vCPUs (AMD EPYC).", "PBEsol single point, with a search for lower electronic states, in the DFT code (164 atoms): 771 s on 16 vCPUs (Intel Xeon).", "PBEsol single point, with a search for lower electronic states, in the DFT code, 2 runs (164 atoms): 27 to 37 s each on one H200.", "RPBE single point, with a search for lower electronic states, in the DFT code (164 atoms): 708 s on 16 vCPUs (AMD EPYC).", "RPBE single point, with a search for lower electronic states, in the DFT code, 2 runs (164 atoms): 28 to 42 s each on one H200.", "r²SCAN relaxation (164 atoms): 19 s on one H200.", "r²SCAN relaxation, 2 runs (164 atoms): 381 to 2,012 s each on 16 vCPUs (AMD EPYC, Intel Xeon).", "r²SCAN relaxation (164 atoms): 24 s on one H100.", "r²SCAN single point, with a search for lower electronic states, in the DFT code (164 atoms): 70 s on one H200.", "r²SCAN single point, with a search for lower electronic states, in the DFT code (164 atoms): 74 s on one H100.", "PBEsol single point, with a search for lower electronic states, in the DFT code (164 atoms): 43 s on one H100.", "RPBE single point, with a search for lower electronic states, in the DFT code (164 atoms): 49 s on one H100."]}